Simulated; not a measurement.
{"formula": "RbK2LiCl4", "space_group": "Cmcm", "property": "effective masses", "method": {"name": "r²SCAN+rVV10 without spin–orbit coupling or phonons, as the bare bands' conductivity masses, averaged over each edge's carriers at 300 K", "program": "The DFT code and BoltzTraP2 26.3.1", "known_error": "We have no test on bands as narrow as its holes', whose masses depend strongly on the functional, and whose real carriers often hop as small polarons, while in our tests the electrons' masses of 12 semiconductors were 8% off HSE06's."}, "notes": ["A carrier's mass is the harmonic mean over directions.", "The distance to the next band is the least at one k-point, among the states within 0.1 eV of the edge.", "Spin–orbit coupling splits a degenerate valence top, and can make the holes' density-of-states mass lighter.", "Values are capped at 50 mₑ. A heavier mass is only rough, and the interpolation's noise can make it far too light.", "The remaining notes are on the crystal's structure and ground state.", "The gap of a halide in r²SCAN+rVV10 is typically 25 to 35% too narrow, by our tests."], "structure": {"cell": {"a": 4.278, "b": 14.453, "c": 15.044}, "sites": [["Rb", "4c", 0, 0.1033, 0.25], ["K", "8f", 0, 0.3644, 0.0499], ["Li", "4c", 0, 0.833, 0.25], ["Cl", "4a", 0, 0, 0], ["Cl", "4c", 0, 0.4206, 0.25], ["Cl", "8f", 0, 0.268, 0.6301]], "relaxed_in": "r²SCAN+rVV10", "starting_structure": "a calculated one from the Alexandria database"}, "values": {"electron_mass_mₑ": 0.47, "electron_masses_by_direction_mₑ": {"along a": 0.46, "along c": 0.47, "along b": 0.47}, "electron_density_of_states_mass_mₑ": 0.46, "effective_density_of_conduction_states_at_300_K_per_cm3": 7.9e+18, "conduction_bottom_at": "Γ", "distance_to_the_next_conduction_band_eV": 0.6, "hole_mass_mₑ": 6.7, "hole_masses_by_direction_mₑ": {"along a": 2.4, "along b": 42, "along c": "over 50"}, "hole_density_of_states_mass_mₑ": 10, "effective_density_of_valence_states_at_300_K_per_cm3": 8.1e+20, "valence_top_at": "Γ", "distance_to_the_next_valence_band_eV": 0.0}, "ground_state": {"method": "r²SCAN+rVV10", "program": "dft", "energy_above_hull_meV_per_atom": 25, "magnetic_order": "none"}, "notes_on_the_results": {"notes": ["Holes, whose edge lies at Γ: 2.40 mₑ along a, 41.8 along b and 210 along c, with a harmonic mean of 6.72. Their density-of-states mass, with all bands and valleys, is 10.2 mₑ. Two bands meet at the edge, to within 5 meV."]}, "run_times": {"this_property": ["r²SCAN+rVV10 single point with band energies, 6 runs (16 atoms, 24 k-points): from 10 s (bands at 40 k-points) to 29 s (bands at 320 k-points) on 16 vCPUs, summing to 1.8 min.", "r²SCAN+rVV10 single point with band energies (16 atoms, 24 k-points, bands at 1 k-point): 11 s on 4 vCPUs (Intel Xeon).", "BoltzTraP2, band interpolation and Boltzmann transport (16 atoms, 13 bands, 312 irreducible k-points): 20 s on 4 vCPUs (AMD EPYC).", "Together these used 30 vCPU-minutes."]}}